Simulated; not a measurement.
{"formula": "Y2Pt4Ge3Si", "space_group": "P-4m2", "property": "optical response and colour of a metal", "method": {"name": "r²SCAN", "program": "dft", "known_error": "In our tests on 21 metals, its reflectance near 633 nm missed the measured one by 4 percentage points in the median, but by 19 to 28 in copper, TiN and AuAl₂, and in an earlier test by 38 in VN."}, "notes": ["The spectrum is that of independent particles, without local fields or spin–orbit coupling. The free electrons' damping isn't calculated, but taken as 0.1 eV. The transitions between bands are smeared by 0.1 eV, and their lifetimes, which would smooth peaks and dips, are left out.", "A reflectance is a flat surface's at normal incidence, and the colour is that of its mirror reflection in daylight. They and ε are means over polarisations. The film is free-standing and has that mean ε, and the sunlight is AM1.5G. The sphere is far smaller than the wavelength, and a value for a range is a mean over photon energy. The dip is the lowest clear local minimum from 390 to 750 nm, and its place is only rough.", "The lowest plasmon is taken as the first energy at which ε₁ rises through zero with an ε₂ under 2, or under 5 if that zero is sharp. The strongest peak of energy loss can lie far higher. Over 8 eV ε₁ often grazes zero, so the plasmon can be many eV wide, and another zero could have counted. Its energy hasn't been tested against measurement."], "values": {"unscreened_plasma_energy_of_free_electrons_eV": 4.88, "least_unscreened_plasma_energy_over_polarisations_eV": 3.74, "polarisation_of_plasmon_and_onset": "across c", "lowest_plasmon_eV": 17.86, "interband_onset_eV": null, "reflectance_percent": {"450 nm": 38, "550 nm": 48, "633 nm": 48, "650 nm": 49}, "permittivity_at_633_nm": {"ε1": -1.0, "ε2": 13}, "dip_in_reflectance": {"wavelength_nm": 480, "reflectance_percent": 37}, "interband_ε2": {"0.5 eV": 46, "0.75 eV": 29, "1 eV": 25, "1.25 eV": 22, "1.5 eV": 15, "2 eV": 12, "3 eV": 11, "5 eV": 7.9}, "plasmonic_quality_−ε1/ε2_at_633_nm": 0.08, "colour_CIELAB": {"L*": 73, "a*": 2, "b*": 9, "C*": 9}, "sunlight_absorbed_by_an_opaque_piece_percent": 44, "daylight_through_a_10_nm_film_percent": 37, "width_of_hyperbolic_range_eV": 0.0, "absorption_of_a_small_sphere_in_water_um2_per_um3": {"400 to 700 nm": 19, "700 to 1350 nm": 7.6}, "mean_interband_ε2_from_800_to_2500_nm": 26}, "structure": {"cell": {"a": 4.264, "c": 9.958}, "sites": [["Y", "2g", 0, 0.5, 0.2536], ["Pt", "1a", 0, 0, 0], ["Pt", "1b", 0.5, 0.5, 0], ["Pt", "2g", 0, 0.5, 0.6201], ["Ge", "1c", 0.5, 0.5, 0.5], ["Ge", "2g", 0, 0.5, 0.8647], ["Si", "1d", 0, 0, 0.5]], "relaxed_in": "r²SCAN", "starting_structure": "a calculated one from the Alexandria database"}, "ground_state": {"method": "r²SCAN", "program": "dft", "energy_above_hull_meV_per_atom": 20, "magnetic_order": "none"}, "notes_on_the_results": {"notes": ["The free electrons' plasma energy is 4.88 eV (5.4 across c and 3.7 along c). The plasmon is given for light polarised across c, where the crystal conducts best. That polarisation's ε₁ first rises through zero at 1.83 eV, but with an ε₂ of 12 that is too damped to count as a plasmon. The lowest zero that is sharp, or has little loss, is the plasmon at 17.86 eV.", "Up to 8 eV, the mean ε₂ of the transitions between bands has a local peak of 12 at 3.0 eV. For light polarised across c, the ε₂ of the transitions between bands is already over 1 at 0.3 eV, the lowest energy that is looked at, so no onset is given. A clear window, in which it stays under 1 just above the plasmon, is looked for only where the plasmon lies under 5 eV.", "At 633 nm, by axis, ε is 1.4 + 12i across c and −5.9 + 13i along c. Depending on the polarisation, it reflects 43% across c and 58% along c, a contrast of 14 points by the unrounded values.", "Between 0.5 and 5 eV, a small sphere of it in water absorbs with its most prominent peak at 2.39 eV, where its cross-section for each volume is 24 μm² per μm³ and ε is 0.00 + 8.6i. By 5 eV that cross-section has risen further, to 53. The sphere's plasmon needs ε₁ near −3.5 and a small ε₂.", "From 5.00 eV to 5.84 eV, ε₁ is negative for one polarisation and positive for another, and that is the widest of several such stretches. But to count as hyperbolic it has to be larger in size than ε₂ in both, and no such range is 0.05 eV wide. Within that stretch it comes nearest at 5.48 eV, where ε is 1.5 + 6.7i across c and −1.1 + 7.3i along c."]}, "run_times": {"this_property": ["r²SCAN single point with independent-particle optics (10 atoms, 294 k-points, 147-point k-mesh for the optics, 157 bands, k·p interpolation between the k-points): 88 s on 4 vCPUs (AMD EPYC)."]}}